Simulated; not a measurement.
{"formula": "Ba3SrRh2O9", "space_group": "P-3m1", "property": "band gap", "method": {"name": "HSE06, without phonons or spin–orbit coupling", "program": "The DFT code, with its own PAW data", "known_error": "In our one test on a magnet of a 4d or 5d metal HSE06's gap was about 2 eV wider than the measured one, and in 44 magnetic insulators of 3d metals it missed by 0.7 eV on average."}, "notes": ["The remaining notes are on the crystal's structure and ground state.", "Without a U, r²SCAN can turn an insulating oxide or halide with moments into a metal.", "r²SCAN can give a metal moments that are too large, or that the real one lacks, and can choose the wrong order."], "caution": "Some of these results are doubtful; see the notes after them.", "values": {"band_gap_eV": 0.44, "gap_type": null, "least_direct_gap_eV": null}, "structure": {"cell": {"a": 5.856, "c": 7.378}, "sites": [["Ba", "1a", 0, 0, 0], ["Ba", "2d", "1/3", "2/3", 0.3162], ["Sr", "1b", 0, 0, 0.5], ["Rh", "2d", "1/3", "2/3", 0.8457], ["O", "3e", 0.5, 0, 0], ["O", "6i", 0.1813, 0.8187, 0.6968]], "relaxed_in": "r²SCAN", "starting_structure": "a calculated one from the Alexandria database"}, "ground_state": {"method": "r²SCAN", "program": "dft", "energy_above_hull_meV_per_atom": 2, "band_gap_eV": 0.0, "magnetic_order": "ferromagnetic", "kind_of_order_is_decided_in_this_method": false}, "notes_on_the_results": {"notes": ["By itself the majority spin has a gap of 3.14 eV, and the minority spin one of 0.44.", "The band edges were sought over the whole zone, but the least direct gap wasn't.", "HSE06's state is the lowest that the DFT code found in a search among other orbitals, spin states and valences, in the ground state's cell and magnetic order.", "It lies 14 meV per atom below the state that HSE06 reaches without a search, which has no gap.", "Its electrons have less symmetry than the structure, which wasn't relaxed in that state.", "A distortion would probably widen the gap.", "The search can miss a lower state, and doesn't try orders of the charges or orbitals that need a larger cell.", "The gap is from a k-mesh of 100 points, and changes by under 1% on one of 294.", "HSE06 can hold up moments and open a false gap in a compound of a 4d or 5d metal that is really a metal, as many ruthenates and molybdates are.", "The remaining notes are on the crystal's structure and ground state.", "The magnetic order is undecided, since the lowest states are too close to rank with confidence.", "The Rh ions lie on a symmetry axis and, by a rough count from the net moment, may have their d level partly filled, and no run started from a Jahn–Teller distortion that alternates from ion to ion. So r²SCAN could have missed a gap that needs such a distortion, or an order of the orbitals or charges.", "The ground state leaves out spin–orbit coupling, which is strong on Rh, and can change or remove the moments, and with them the order and any gap."]}, "run_times": {"this_property": ["HSE06 single point (15 atoms, 100 k-points, spin-polarised): 1.9 min on 16 vCPUs (Intel Xeon).", "HSE06 search for a lower state of the electrons (15 atoms, 100 k-points, spin-polarised): 36 min on 16 vCPUs (Intel Xeon).", "HSE06 single point with a search for the band edges (15 atoms, 100 k-points, spin-polarised): 3.6 min on 16 vCPUs (Intel Xeon).", "HSE06 single point with a search for the band edges, on a denser k-mesh (15 atoms, 294 k-points, spin-polarised): 13 min on 16 vCPUs (Intel Xeon).", "Together these used 15 vCPU-hours."]}}